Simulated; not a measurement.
{"material": "amorphous Zn₇₀Zr₃₀ oxide", "nominal_atomic_percent": {"O": 56.52, "Zn": 30.43, "Zr": 13.04}, "how_its_cells_were_made": "The learned potential PET-MAD-S 1.6 cooled 6 melts of about 100 atoms (starting temperature 3200 to 4000 K) at 70 to 88 K/ps, with its pressure corrected to DFT's, to 45% of their starting temperature, and then to 300 K in a few ps. VASP, in r²SCAN+rVV10 without spin, then relaxed each glass's atoms and volume at 0 K. Springs kept the hot anions from pairing. So fast a quench leaves more disorder than a real glass has, and the composition may really crystallise or unmix.", "cell": "Number 2 of 6. One cell's values scatter about the glass's.", "atoms_in_the_cell": {"O": 57, "Zn": 31, "Zr": 13}, "structure": {"method": "A learned potential's quench, last relaxed in r²SCAN+rVV10 by our DFT code.", "cubic_cell_side_angstrom": 10.797, "positions_angstrom": {"O": [[3.22, 5.77, 8.83], [6.84, 7.89, 2.59], [10.58, 2.16, 10.22], [8.42, 8.38, 10.72], [2.67, 2.49, 10.5], [0.58, 4.82, 8.36], [0.21, 1.14, 2.07], [0.79, 5.03, 0.31], [5.62, 10.57, 3.22], [7.3, 5.52, 5.23], [10.59, 6.17, 5.6], [9.56, 9.87, 6.85], [1.95, 3.78, 5.78], [9.16, 7.31, 7.82], [3.8, 9.63, 5.2], [7.11, 2.63, 3.85], [1.87, 7.89, 10.01], [5.75, 3.48, 9.72], [4.19, 8.58, 8.48], [9.96, 3.36, 4.77], [6.23, 10.59, 5.72], [6.04, 3.11, 6.22], [0.48, 2.02, 7.23], [4.59, 7.47, 3.77], [0.18, 8.86, 4.21], [3.9, 5.71, 6.12], [2.72, 10.44, 10.1], [8.84, 10.55, 1.94], [5.38, 0.74, 8.42], [1.17, 0.54, 5.02], [8.17, 8.07, 5.1], [8.62, 0.35, 9.52], [0.75, 8.85, 1.64], [3.85, 5.18, 0.97], [7.09, 9.08, 8.16], [6.87, 5.23, 1.89], [8.5, 1.5, 6.27], [1.28, 8.44, 6.8], [5.65, 8.09, 6.22], [6.22, 5.93, 7.95], [8.96, 4.29, 7.16], [1.9, 3.2, 2.6], [2.91, 0.04, 7.39], [6.0, 10.12, 0.22], [1.82, 6.31, 3.17], [3.09, 0.09, 1.93], [3.94, 7.87, 1.15], [7.32, 1.82, 0.6], [3.85, 1.78, 4.71], [0.14, 9.96, 9.1], [4.98, 2.45, 1.79], [3.45, 2.65, 7.76], [8.54, 5.28, 10.31], [5.96, 6.81, 10.68], [9.43, 6.37, 2.29], [9.14, 3.17, 1.86], [4.63, 4.84, 3.54]], "Zn": [[3.03, 4.5, 7.4], [6.71, 0.79, 9.84], [9.8, 4.82, 1.04], [4.43, 6.84, 7.58], [10.4, 1.07, 8.67], [1.1, 3.48, 9.85], [3.13, 6.21, 4.47], [0.05, 2.78, 3.19], [1.95, 1.64, 1.32], [7.44, 9.42, 1.41], [5.43, 4.8, 5.32], [4.28, 3.47, 0.15], [6.62, 5.17, 9.71], [5.89, 8.59, 9.82], [3.72, 3.16, 3.27], [8.13, 6.5, 3.7], [10.27, 0.8, 5.93], [3.43, 1.21, 9.19], [5.84, 1.45, 4.75], [0.27, 7.31, 2.76], [5.45, 2.78, 7.98], [7.77, 10.61, 6.81], [10.57, 10.13, 2.74], [5.09, 0.5, 1.46], [2.05, 5.01, 1.81], [3.96, 6.6, 10.37], [1.86, 9.47, 5.2], [1.39, 6.12, 9.58], [3.62, 0.08, 3.75], [7.98, 6.72, 0.82], [9.44, 5.41, 8.68]], "Zr": [[2.49, 9.17, 0.87], [8.03, 3.34, 5.66], [2.32, 1.8, 6.22], [0.11, 4.37, 6.31], [4.82, 9.96, 7.09], [1.94, 9.27, 8.56], [5.14, 6.41, 2.13], [6.95, 3.23, 2.0], [10.21, 8.11, 5.91], [5.94, 8.85, 4.26], [9.03, 9.15, 9.05], [9.31, 1.36, 0.77], [7.31, 7.07, 6.8]]}}, "density": {"method": "The volume that VASP's r²SCAN+rVV10 gave after the learned potential's quench.", "known_error": "It was 4% from the measured density (root mean square) in 45 oxide glasses and dense films.", "g_per_cm3": 5.44}, "thermal_conductivity": {"method": "Calculated by the harmonic theory of Allen and Feldman, in r²SCAN+rVV10 without spin, by our plane-wave PAW DFT code. That relaxed the cell's atoms again at its volume, to 0.003 eV/Å, and found its force constants by perturbation theory, at 500 eV and Γ. They were interpolated to 4×4×4 wavevectors, with the long-ranged forces of the Born charges. A mode's diffusivity sums its couplings to the others by the heat flux, and we gave that sum's delta function a Gaussian's standard deviation of 0.97 meV, which is four spacings of the lower half of the modes. The modes have Bose–Einstein statistics, and the structure is frozen at every temperature. Anharmonicity, the long free paths of sound waves, any electrons' heat and a film's interfaces are left out.", "known_error": "It usually reads low, and it failed its check on films. For about 55 bulk oxide glasses at room temperature, it gave a median 0.8 of the measured value, and 0.65 to 1.1 for eight in ten. About a quarter of those were measured as diffusivities, which we multiplied by our own heat capacities. For 19 oxide and nitride films the median was 0.8 too, but that range was 0.5 to 1.6, and it predicted the changes between one laboratory's films no better than assuming none. In–Zn and In–Ga–Zn oxides read 0.45 to 0.75, and no oxide of Hf or Zr could be checked. Other temperatures are nearly unchecked, and the cold values can be much lower still, as Si₃N₄'s was at 100 K.", "at_300_k_w_per_m_k": 0.879, "along_x_y_and_z_at_300_k_w_per_m_k": [0.916, 0.869, 0.851], "by_temperature_w_per_m_k": {"100 K": 0.494, "150 K": 0.652, "200 K": 0.757, "250 K": 0.829, "300 K": 0.879, "400 K": 0.939, "500 K": 0.972, "600 K": 0.991}}, "dielectric_response": {"method": "Perturbation theory in r²SCAN+rVV10 by our DFT code, on a shifted 2×2×2 mesh, with the ions' part from the harmonic modes at Γ. One soft mode can dominate that part in a cell.", "known_error": "These weren't themselves checked against measurements. In 356 oxide cells both constants were a median 2% above those of a method in VASP, whose static constant erred by about 25% against measured oxides. That one was 1.6 to 1.8 times too high for five of nine films with much La or Zr, and only 0.4 to 0.6 of the four highest measured constants, those of Nb₂O₅, SrTa₂O₆, LaLuO₃ and a bismuth borate.", "electronic_dielectric_constant": 4.21, "static_dielectric_constant": 18.2, "mean_born_charges_e": {"O": -2.3, "Zn": 2.15, "Zr": 4.93}}, "run_times": ["r²SCAN+rVV10 relaxation, perturbation theory with a field and Allen–Feldman sums in our DFT code (101 atoms): 575 s on 16 vCPUs (AMD EPYC)."]}